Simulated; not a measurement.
{"formula": "NaMg2(SeO3)2(OH)", "space_group": "Pnma", "property": "orbital make-up of the electronic states", "method": {"name": "r²SCAN, with Löwdin's projections of the states", "program": "our DFT code", "known_error": "In our tests on 61 crystals, our DFT code and VASP agreed within 0.05 eV on a centre and 1 point on a share nine times in ten, but another choice of orbitals often changes a share by 10 to 60% of itself, and typically moves a centre by 0.1 eV, or by 0.3 for an early metal's d and 0.7 for a metal's p."}, "notes": ["Our DFT code projects the states on free atoms' orbitals, made orthogonal by Löwdin's method, and our own script averages over energy, so counts and shares are approximate.", "A shell's centre is the mean energy of the middle 80% of its filled states, over all its element's atoms, and its marks are the means around their 10% and 90% points. Its count includes its share of the bonds, so a formally empty shell has one too.", "What a shell has below the lowest energy that is counted, as in the 2s bands of N, O and F, is left out, so its count can be short.", "Energies are from the valence-band top, and states are counted down to −12 eV. A shell may have gaps between its marks, so its centre is a mean and needn't be a level. Weight in a distant band can pull a mark far out, and the centre too.", "The shares of the highest filled and the lowest empty state are means over any states that are degenerate with them. Those within 0.3 eV can differ, since a flatter band nearby can outweigh that state.", "The rest of the states lies in shells that aren't named, such as most elements' outer s, or in no orbital, as between the atoms. Most metals' empty p shells aren't projected on, so their neighbours' counts and shares take in part of that weight.", "These states are calculated without spin–orbit coupling, which would split Se 4p.", "The remaining notes are on the crystal's structure and ground state.", "The gap in r²SCAN is typically 20 to 30% too narrow, by our tests."], "structure": {"cell": {"a": 13.232, "b": 6.049, "c": 8.265}, "sites": [["Na", "4c", 0.2502, 0.25, 0.3737], ["Mg", "4a", 0, 0, 0], ["Mg", "4c", 0.1131, 0.25, 0.7162], ["H", "4c", 0.1599, 0.25, 0.0328], ["Se", "4c", 0.3287, 0.25, 0.7269], ["Se", "4c", 0.4724, 0.25, 0.1199], ["O", "4c", 0.0871, 0.25, 0.47], ["O", "4c", 0.1001, 0.25, 0.9665], ["O", "4c", 0.3927, 0.25, 0.5446], ["O", "8d", 0.0182, 0.5303, 0.7494], ["O", "8d", 0.244, 0.0422, 0.697]], "relaxed_in": "r²SCAN", "starting_structure": "a calculated one from the Materials Project"}, "values": {"filled_shells": {"H 1s": {"electrons_per_atom": 0.3, "centre_eV": -5.43, "lower_mark_eV": -6.2, "upper_mark_eV": -3.9}, "Se 4p": {"electrons_per_atom": 2.1, "centre_eV": -4.53, "lower_mark_eV": -6.1, "upper_mark_eV": -0.9}, "O 2p": {"electrons_per_atom": 5.1, "centre_eV": -2.41, "lower_mark_eV": -5.6, "upper_mark_eV": -0.6}}, "shares_within_0.3_eV_of_the_valence_band_top_percent": {"O 2p": 73, "Se 4p": 12, "the rest": 14}, "shares_within_0.3_eV_of_the_conduction_band_bottom_percent": {"Se 4p": 47, "O 2p": 25, "H 1s": 1, "the rest": 28}, "shares_of_the_highest_filled_state_percent": {"O 2p": 69, "Se 4p": 15, "the rest": 16}, "shares_of_the_lowest_empty_state_percent": {"Se 4p": 45, "O 2p": 21, "H 1s": 2, "the rest": 31}}, "ground_state": {"method": "r²SCAN", "program": "our DFT code", "energy_above_hull_meV_per_atom": 0, "magnetic_order": "none"}, "run_times": {"this_property": ["Our DFT code, r²SCAN single point with density of states (52 atoms, 36 k-points, 315-point k-mesh for the density of states): 1.7 min on 16 vCPUs (AMD EPYC)."]}}